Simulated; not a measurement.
{"formula": "Zr3Pd2In3", "space_group": "P-62m", "property": "orbital make-up of the electronic states", "method": {"name": "r²SCAN, with Löwdin's projections of the states", "program": "our DFT code", "known_error": "In our tests on 61 crystals, our DFT code and VASP agreed within 0.05 eV on a centre and 1 point on a share nine times in ten, but another choice of orbitals often changes a share by 10 to 60% of itself, and typically moves a centre by 0.1 eV, or by 0.3 for an early metal's d and 0.7 for a metal's p."}, "notes": ["Our DFT code projects the states on free atoms' orbitals, made orthogonal by Löwdin's method, and our own script averages over energy, so counts and shares are approximate.", "A shell's centre is the mean energy of the middle 80% of its filled states, over all its element's atoms, and its marks are the means around their 10% and 90% points. Its count includes its share of the bonds, so a formally empty shell has one too.", "Energies are from the Fermi level, and states are counted down to −12 eV, or −17 for Zr 4d, In 5s and In 5p. A shell may have gaps between its marks, so its centre is a mean and needn't be a level. Weight in a distant band can pull a mark far out, and the centre too.", "Densities of states are of both spins, and are converged to about 5%, except beside narrow peaks and in dips. Those at the Fermi level are averaged over about 0.1 eV, so beside a steep edge they take in its tail.", "The rest of the states lies in shells that aren't named, such as most elements' outer s, or in no orbital, as between the atoms. Most metals' empty p shells aren't projected on, so their neighbours' counts and shares take in part of that weight.", "These states are calculated without spin–orbit coupling, which would split In 5p."], "caution": "The crystal's structure or ground state is in some doubt; see the notes after the results.", "structure": {"cell": {"a": 7.479, "c": 3.38}, "sites": [["Zr", "3f", 0.4132, 0, 0], ["Pd", "2d", "1/3", "2/3", 0.5], ["In", "3g", 0.7649, 0, 0.5]], "relaxed_in": "r²SCAN", "starting_structure": "a calculated one from the Alexandria database"}, "values": {"filled_shells": {"Zr 4d": {"electrons_per_atom": 3.0, "centre_eV": -2.26, "lower_mark_eV": -5.2, "upper_mark_eV": -0.3}, "Pd 4d": {"electrons_per_atom": 9.1, "centre_eV": -4.06, "lower_mark_eV": -4.9, "upper_mark_eV": -2.7}, "In 5s": {"electrons_per_atom": 1.1, "centre_eV": -6.0, "lower_mark_eV": -8.3, "upper_mark_eV": -2.3}, "In 5p": {"electrons_per_atom": 2.3, "centre_eV": -2.8, "lower_mark_eV": -6.4, "upper_mark_eV": -0.7}}, "states_at_the_fermi_level_per_eV_per_atom": 0.7, "mean_states_per_eV_per_atom_in_ranges_from_the_fermi_level": {"−1.5 to 0 eV": 0.58, "−0.3 to 0 eV": 0.61, "0 to 0.3 eV": 0.89, "0 to 1.5 eV": 0.71}, "shares_at_the_fermi_level_percent": {"Zr 4d": 67, "Pd 4d": 12, "In 5p": 11, "In 5s": 2, "the rest": 8}, "states_at_the_fermi_level_per_eV_per_atom_of_its_element": {"Zr 4d": 1.25, "Pd 4d": 0.33, "In 5s": 0.037, "In 5p": 0.21}}, "ground_state": {"method": "r²SCAN", "program": "our DFT code", "energy_above_hull_meV_per_atom": 32, "magnetic_order": "none", "kind_of_order_is_decided_in_this_method": false}, "notes_on_the_results": {"notes": ["Within 1.5 eV of the Fermi level the density of states, per eV and atom and averaged over about 0.1 eV, is highest (1.32) at the upper end of that range. Within 1.5 eV of the Fermi level it is lowest (0.17) at +0.60 eV.", "The remaining notes are on the crystal's structure and ground state.", "The magnetic order is undecided, since the lowest states are too close to rank with confidence."]}, "run_times": {"this_property": ["Our DFT code, r²SCAN single point with density of states (8 atoms, 396 k-points, 1,900-point k-mesh for the density of states): 74 s on 4 vCPUs (AMD EPYC)."]}}